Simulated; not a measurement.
{"formula": "Sr2Mg3F10", "space_group": "C2/m", "property": "refractive index and optical absorption", "method": {"name": "r²SCAN by independent particles, moved to HSE06's gap, without excitons, local fields, phonons or spin–orbit coupling", "program": "dft", "known_error": "In our tests on 54 crystals with direct gaps over 1.2 eV, it missed the refractive index measured below the gap by 3% on average, while Abbe numbers were about a quarter too high, and absorption near the edge was often only half the measured."}, "notes": ["The onsets rest on HSE06's gap, which is too narrow in such halides, and leave out excitons, which lower a real edge and so take back part of that error. In our tests on five, that gap lay from 1.5 eV under the measured edge of absorption to 0.3 above it.", "The remaining notes are on the crystal's structure and ground state.", "The gap of a halide in r²SCAN is typically 25 to 35% too narrow, by our tests."], "values": {"refractive_index_at_long_wavelengths": 1.44, "electronic_permittivity": 2.08, "refractive_index_at_589_nm": 1.45, "birefringence_at_long_wavelengths": 0.006, "birefringence_at_589_nm": 0.007, "abbe_number": 110, "onset_of_direct_absorption_at_1_per_μm_eV": 9.43, "onset_above_band_gap_eV": 0.23, "onset_of_direct_absorption_at_10_per_μm_eV": 10.19, "direct_absorption_at_589_nm_per_μm": 0, "efficiency_of_an_ideal_solar_cell_0.5_μm_thick_by_direct_absorption_percent": 0.0}, "structure": {"cell": {"a": 18.021, "b": 5.809, "c": 7.476, "beta": 111.17}, "sites": [["Sr", "4i", 0.114, 0, 0.7144], ["Sr", "4i", 0.2196, 0, 0.3238], ["Mg", "4g", 0, 0.2428, 0], ["Mg", "4i", 0.3217, 0, 0.9764], ["Mg", "4i", 0.4248, 0, 0.5429], ["F", "4e", 0.25, 0.25, 0], ["F", "4h", 0, 0.2692, 0.5], ["F", "4i", 0.0105, 0, 0.188], ["F", "4i", 0.2597, 0, 0.707], ["F", "4i", 0.3666, 0, 0.256], ["F", "4i", 0.4808, 0, 0.8173], ["F", "8j", 0.1141, 0.2358, 0.0387], ["F", "8j", 0.1505, 0.256, 0.4734]], "relaxed_in": "r²SCAN", "starting_structure": "a calculated one from the Alexandria database"}, "ground_state": {"method": "r²SCAN", "program": "dft", "energy_above_hull_meV_per_atom": 38, "magnetic_order": "none"}, "notes_on_the_results": {"notes": ["Every transition is moved up by 1.29 eV, which makes the least direct gap 9.21 eV, as in HSE06. That is also its band gap.", "The transition across r²SCAN's least direct gap, at Γ, is weak: its Kane energy 2|p|²/m is 0.39 eV, as a mean over polarisations. The first transition at that point whose mean Kane energy is 1 eV or more lies 0.23 eV higher.", "The polarisations' onsets lie close together: their spread, from where one reaches 1 per μm to where all do, is 0.07 eV.", "Up to 16 eV, the mean ε₂, smoothed by 0.1 eV, has a peak of 2.3 at 12.7 eV."]}, "run_times": {"this_property": ["HSE06 single point with band energies (30 atoms, 16 k-points, bands at 3 k-points): 26 s on 16 vCPUs (AMD EPYC).", "r²SCAN single point with independent-particle optics (30 atoms, 48 k-points, 239 bands, k·p interpolation between the k-points): 4.8 min on 4 vCPUs (AMD EPYC).", "r²SCAN single point with independent-particle optics (30 atoms, 48 k-points, 1 k-point for the optics, 87 empty bands): 17 s on 16 vCPUs (AMD EPYC).", "Together these used 31 vCPU-minutes."]}}